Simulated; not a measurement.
{"formula": "YSb", "space_group": "Fm-3m", "property": "the elastic constants, and the bulk, shear and Young's moduli", "method": {"name": "small strains, starting from the crystal as relaxed in rev-vdW-DF2", "program": "VASP 6.6.1", "run_in": "rev-vdW-DF2", "as_run": ["These runs relaxed the crystal again, and strained it, with the PAW file Y_sv.", "VASP strained the relaxed crystal, in rev-vdW-DF2."], "in_general": "The cell is strained slightly along each independent direction, its atoms are relaxed, and the elastic constants are read from the stresses, in the ground state's own method and magnetic order. The moduli are Hill's means for a dense polycrystal at 0 K. They say how a perfect crystal gives at first, and nothing of when it yields or breaks. Our DFT code, VASP or ABINIT gives the forces and stresses, and our own scripts fit the constants to them. Outside our DFT code they also relax the atoms, and they correct VASP's stress for its cutoff."}, "notes": ["VASP strained the relaxed crystal, in rev-vdW-DF2."], "structure": {"cell": {"a": 6.155}, "sites": [["Y", "4a", 0, 0, 0], ["Sb", "4b", 0.5, 0.5, 0.5]], "relaxed_in": "rev-vdW-DF2", "starting_structure": "a measured one from the Crystallography Open Database"}, "values": {"bulk_modulus_in_GPa": 64, "shear_modulus_in_GPa": 38, "Young's_modulus_in_GPa": 95}, "notes_on_the_results": {"notes": ["Elastic constants in GPa (atoms relaxed under strains of about 2%): C₁₁ = 159, C₁₂ = 16.0, C₄₄ = 24.4.", "A polycrystal, by Hill's mean: bulk modulus 63.5 GPa, shear modulus 38.2 GPa, Young's modulus 95.4 GPa, Poisson's ratio 0.25.", "These runs relaxed the crystal again, and strained it, with the PAW file Y_sv. The structure given here is from a relaxation with Y_sv_GW, and its volume is 0.4% smaller than theirs."]}, "run_times": {"this_calculation": ["VASP, rev-vdW-DF2 single point for the elastic constants, 3 runs (2 atoms, light settings): from 18 s (9×9×9 k-mesh) to 48 s (9×9×9 k-mesh, spin-polarised) on 16 vCPUs (AMD EPYC), summing to 93 s.", "VASP, rev-vdW-DF2 relaxation for the elastic constants, 2 runs (2 atoms, 3 steps): 53 s (9×9×9 k-mesh) and 60 s (12×12×12 k-mesh) on 16 vCPUs.", "The learned potential PET-OMat, finite-difference Hessian to precondition DFT's relaxation for the elastic constants, 3 runs (2 atoms): 1 to 15 s each on 4 vCPUs (AMD EPYC), summing to 17 s.", "VASP, rev-vdW-DF2 relaxation in a fixed cell for the elastic constants, 2 runs (2 atoms, 19×19×19 k-mesh, 1 step): 2.6 to 2.9 min each on 16 vCPUs (AMD EPYC).", "Together these used 2.4 vCPU-hours."]}}